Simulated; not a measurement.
{"formula": "Sc6VBi2", "space_group": "P-62m", "property": "electric field gradients and quadrupole couplings", "method": {"name": "r²SCAN", "program": "dft", "known_error": "In our tests on 74 crystals, none a known magnet or with a U, 83 quadrupole couplings lay typically 10% from the measured ones, but small ones can be far off, and in four salts with nearly degenerate d orbitals Fe's Mössbauer splittings were mostly 1.6 to 3 times too large."}, "notes": ["The gradients are for atoms at rest. Vzz is the tensor's principal value of largest size. A coupling is the size of eQVzz/h, for the isotope's tabulated quadrupole moment Q (Stone, IAEA, INDC(NDS)-0833, 2021, and for Bi arXiv:2503.19488). A site's number counts its element's sites in the structure's order. The gradients are calculated with harder PAW data than usual, which can change the gradients at elements other than Bi by about a tenth.", "Spin–orbit coupling is left out, which can move the gradients at and beside Bi. In our tests it moved some heavy elements' by next to nothing, and Bi's in Bi₂Se₃ by over half.", "The gradients are those of the magnetic state, whose order, uneven filling of the orbitals or slight distortion can give a site a gradient or an asymmetry that the structure's symmetry forbids. Where it makes a site's atoms differ, the largest is given. An NQR line leaves out the hyperfine field of that order, which would split it.", "The remaining notes are on the crystal's structure and ground state.", "r²SCAN can give a metal moments that are too large, or that the real one lacks, and can choose the wrong order."], "caution": "Some of these results are doubtful; see the notes after them.", "values": {"sites": {"Sc1": {"Vzz_1e21_V_per_m2": -3.14, "asymmetry": 0.13, "isotope": "45Sc", "quadrupole_coupling_size_MHz": 16.7, "highest_NQR_line_MHz": 3.57}, "Sc2": {"Vzz_1e21_V_per_m2": -0.49, "asymmetry": 0.96, "isotope": "45Sc", "quadrupole_coupling_size_MHz": 2.63, "highest_NQR_line_MHz": 0.508}, "V": {"Vzz_1e21_V_per_m2": 3.79, "asymmetry": 0.0, "isotope": "51V", "quadrupole_coupling_size_MHz": 4.77, "highest_NQR_line_MHz": 1.02}, "Bi": {"Vzz_1e21_V_per_m2": 1.66, "asymmetry": 0.0, "Vzz_axis": "along c", "isotope": "209Bi", "quadrupole_coupling_size_MHz": 16.9, "highest_NQR_line_MHz": 2.82}}}, "structure": {"cell": {"a": 7.791, "c": 4.088}, "sites": [["Sc", "3f", 0.3969, 0, 0], ["Sc", "3g", 0.7618, 0, 0.5], ["V", "1a", 0, 0, 0], ["Bi", "2d", "1/3", "2/3", 0.5]], "relaxed_in": "r²SCAN", "starting_structure": "a calculated one from the Alexandria database"}, "ground_state": {"method": "r²SCAN", "program": "dft", "energy_above_hull_meV_per_atom": 14, "magnetic_order": "ferrimagnetic"}, "notes_on_the_results": {"notes": ["By Löwdin's projections, Bi's p orbital along the axis of Vzz holds 1.37 electrons, and the two across it 1.39 each on average. These counts move charge from anions to cations, so they compare only between sites with like neighbours, and to about 0.03 electron. In our tests an imbalance of under 0.2 electron followed the gradient poorly.", "At Sc1, Sc2 and V, a coarser mesh of k-points may change the gradient by up to a quarter, or by 0.04 × 10²¹ V/m² where it is small.", "Where the asymmetry is near 1, Vzz's sign and axis say little."]}, "run_times": {"this_property": ["r²SCAN single point with electric field gradients, 2 runs (9 atoms, spin-polarised, 800 eV cutoff): 66 s (1,024 k-points) and 4.1 min (2,420 k-points) on 16 vCPUs (AMD EPYC).", "r²SCAN single point (9 atoms, 588 k-points, spin-polarised): 2.0 min on 4 vCPUs (AMD EPYC).", "Together these used 91 vCPU-minutes."]}}